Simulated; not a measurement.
{"formula": "KSmP2S6", "space_group": "P2_1", "property": "effective masses", "method": {"name": "r²SCAN without spin–orbit coupling or phonons, as the bare bands' conductivity masses, averaged over each edge's carriers at 300 K", "program": "Our DFT code and BoltzTraP2 26.3.1", "known_error": "We have no test with 4f electrons in the core, and in our tests against HSE06 with spin–orbit coupling, r²SCAN's mean masses were 8% off for the electrons of 12 semiconductors and 13% off for the holes of nine, which were mostly too light."}, "notes": ["A carrier's mass is the harmonic mean over directions.", "The distance to the next band is the least at one k-point, among the states within 0.1 eV of the edge.", "Real 4f levels, which are left out, can lie within the gap, and then take the place of a band edge.", "Coordinates of k are in the reciprocal axes of the conventional cell.", "The remaining notes are on the crystal's structure and ground state.", "Sm is calculated as trivalent, with its 4f electrons held in the core, so their moment and levels are left out. Its PAW file is pslibrary's, regenerated with an added f projector that was set by agreement with VASP.", "Sm's empty 4f level may really lie below the conduction band, and narrow the gap.", "The gap in r²SCAN is usually too narrow, unless a real 4f level lies inside it."], "values": {"electron_mass_mₑ": 2.3, "electron_masses_by_direction_mₑ": {"along a": 1.5, "along b": 1.7, "normal to the ab plane": 35}, "electron_density_of_states_mass_mₑ": 2.8, "effective_density_of_conduction_states_at_300_K_per_cm3": 1.2e+20, "conduction_bottom_at": "Γ", "distance_to_the_next_conduction_band_eV": 0.39, "hole_mass_mₑ": 2.6, "hole_masses_by_direction_mₑ": {"at 3° from [10−1]": 1.2, "along b": 4.7, "at 21° from [101]": 8.1}, "hole_density_of_states_mass_mₑ": 4.8, "effective_density_of_valence_states_at_300_K_per_cm3": 2.6e+20, "valence_top_at": "zone-boundary point k = (0.5, 0, 0)", "distance_to_the_next_valence_band_eV": 0.0}, "structure": {"cell": {"a": 6.544, "b": 7.438, "c": 10.055, "beta": 92.9}, "sites": [["K", "2a", 0.1908, 0, 0.5008], ["Sm", "2a", 0.2866, 0.2254, 0.9972], ["P", "2a", 0.1729, 0.714, 0.8298], ["P", "2a", 0.3002, 0.4917, 0.7098], ["S", "2a", 0.0953, 0.2999, 0.2512], ["S", "2a", 0.0974, 0.2919, 0.7318], ["S", "2a", 0.1344, 0.5992, 0.0124], ["S", "2a", 0.3322, 0.5789, 0.5268], ["S", "2a", 0.3986, 0.9059, 0.8344], ["S", "2a", 0.4445, 0.923, 0.1728]], "relaxed_in": "r²SCAN", "starting_structure": "a calculated one from the Open Quantum Materials Database"}, "ground_state": {"method": "r²SCAN", "program": "our DFT code", "energy_above_hull_meV_per_atom": 0, "magnetic_order_without_4f_moments": "none"}, "run_times": {"this_property": ["Our DFT code, r²SCAN single point with band energies, 5 runs (20 atoms, 24 k-points): from 16 s (bands at 40 k-points) to 54 s (bands at 320 k-points) on 16 vCPUs (AMD EPYC), summing to 3.5 min.", "Our DFT code, r²SCAN single point with band energies (20 atoms, 24 k-points, bands at 1 k-point): 19 s on 4 vCPUs (AMD EPYC).", "BoltzTraP2, band interpolation and Boltzmann transport (20 atoms, 8 bands, 540 irreducible k-points): 5 s on 4 vCPUs (AMD EPYC).", "Together these used 57 vCPU-minutes."]}}